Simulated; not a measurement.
{"material": "amorphous Hf₆₃Al₃₇ oxynitride with 13% N", "family": "amorphous high-κ oxides", "design": {"base": "Al", "second": "Hf", "second_percent": 63, "third": null, "third_percent": 0, "fourth": null, "fourth_percent": 0, "nitrogen": 13}, "nominal_atomic_percent": {"Al": 13.68, "Hf": 23.3, "N": 8.19, "O": 54.83}, "method": "One cell of this glass, which learned potentials quenched from the melt and DFT then relaxed. One cell's values scatter about the glass's. Springs kept the hot anions from pairing. So fast a quench leaves more disorder than a real glass has, and the composition may really crystallise or unmix. VASP then calculated the cells in r²SCAN+rVV10 at one k-point, without spin. A cell counts as relaxed if no force is over 0.15 eV/Å. A learned potential proposes how the ions follow a strain or a field, and directions in which it slides are pinned. That can leave one cell's modulus a fifth too high. The moduli are Voigt's averages, an upper bound. Neighbours are counted within 1.32 times the cation's usual distance to its three nearest anions, and their means are over the cations. The mean bond length averages each kind of bond's median. The formation energy is from the elements' crystals and molecules, whose runs had their own cutoff and k-meshes, with no correction. The electrons' responses are plain r²SCAN's. The spectrum is of independent electrons on a finer mesh, with the empty bands raised by HSE06's shift. Tauc's line is fitted where α is 30,000 to 200,000 per cm, and no gap is given where it ends well below the cells' lowest transitions. The index is at 633 nm, from ε∞ in a finite field, with that spectrum's dispersion.", "check_against_measurements": {"summary": "Against measurements on dense films and bulk glasses of oxides and oxynitrides, this method's mean error, and its root-mean-square error in a change, were: density 1% low and 5% (45 cases); Young's modulus 18% low and 21% (29 cases); index 1% high and 3% (34 cases); dielectric constant κ 3% low and 37% (76 cases); Tauc gap 13% low and 23% (31 cases, and 1 with no value). Over amorphous materials of all sorts, they were 1% high and 2% for 50 bond lengths, and 1% high and 13% for 53 coordination numbers. No formation energy or thermal conductivity was compared.", "properties": {"density": {"bar": "met", "least_change_taken_as_resolved": "12%"}, "Young's modulus": {"bar": "missed, with an error in a change of 21% (23% among films), against a bar of 11% and 64% for predicting no change", "least_change_taken_as_resolved": "26%"}, "refractive index": {"bar": "missed, with an error in a change of 4.1% among films, against a bar of 3.5% and 19% for predicting no change", "least_change_taken_as_resolved": "7%"}, "dielectric constant κ": {"bar": "missed, with an error in a change of 37% (45% among films), against a bar of 15% and 90% for predicting no change", "least_change_taken_as_resolved": "57%"}, "Tauc gap": {"bar": "missed, with an error in a change of 23%, against a bar of 9% and 39% for predicting no change", "least_change_taken_as_resolved": "26%"}, "mean bond length": {"bar": "missed, with an error in a change of 2.7% among films, against a bar of 2% and 22% for predicting no change", "least_change_taken_as_resolved": "4%"}, "mean coordination number": {"bar": "missed, with an error in a change of 13% (15% among films), against a bar of 10% and 69% for predicting no change", "least_change_taken_as_resolved": "17%"}}}, "atoms_in_the_cell": {"Al": 13, "Hf": 24, "N": 9, "O": 54}, "density_g_per_cm3": 8.062, "youngs_modulus_gpa": 170.504, "mean_coordination": 5.757, "mean_bond_length_angstrom": 2.048, "formation_energy_ev_per_atom": -3.251, "static_dielectric_constant": 18.56, "refractive_index": 2.104, "tauc_gap_ev": 4.207, "bulk_modulus_gpa": 146.69, "shear_modulus_gpa": 65.264, "electronic_dielectric_constant": 4.276, "hse06_gap_between_levels_at_gamma_ev": 4.683, "failures": [], "structure_from_the_learned_potential": {"cubic_cell_side_angstrom": 10.588, "positions_angstrom": {"Al": [[0.296, 8.094, 4.829], [1.049, 8.689, 1.21], [6.684, 4.236, 5.883], [8.973, 5.637, 3.237], [10.002, 8.907, 7.555], [6.091, 4.335, 3.096], [9.239, 6.236, 6.154], [8.45, 2.63, 3.912], [8.804, 8.985, 2.351], [0.177, 4.571, 8.143], [5.896, 5.937, 0.346], [1.184, 2.834, 9.948], [3.988, 4.827, 5.344]], "Hf": [[2.96, 1.051, 1.792], [9.862, 6.388, 10.395], [5.627, 1.263, 4.84], [5.574, 2.773, 0.351], [0.203, 0.467, 3.5], [2.681, 1.469, 5.499], [7.87, 9.522, 5.269], [4.986, 9.152, 7.116], [10.494, 3.571, 1.846], [0.818, 4.477, 4.734], [3.714, 8.324, 10.462], [2.899, 6.358, 2.776], [2.633, 5.578, 10.221], [3.114, 9.315, 4.327], [7.033, 1.393, 8.188], [2.39, 6.723, 7.212], [4.136, 3.181, 7.961], [7.497, 8.535, 9.879], [2.216, 0.134, 8.945], [7.404, 4.393, 8.659], [10.243, 1.412, 6.768], [5.77, 9.924, 2.261], [8.496, 1.15, 0.627], [5.925, 7.099, 4.19]], "N": [[2.046, 7.154, 1.004], [4.035, 0.635, 3.547], [3.409, 7.015, 8.927], [6.181, 3.249, 7.338], [9.631, 4.047, 3.89], [1.421, 10.516, 5.059], [6.709, 3.108, 4.372], [6.889, 0.133, 3.848], [4.5, 8.174, 3.173]], "O": [[3.325, 4.863, 7.101], [6.463, 1.236, 1.25], [1.021, 6.01, 8.812], [0.757, 8.008, 6.595], [6.334, 4.427, 1.38], [9.721, 9.222, 4.031], [4.065, 3.011, 5.426], [7.944, 0.075, 9.484], [4.008, 2.691, 1.502], [9.328, 4.924, 9.047], [8.674, 2.327, 7.444], [9.616, 10.553, 1.867], [2.89, 1.61, 7.513], [0.597, 2.887, 8.269], [1.734, 9.314, 10.273], [10.228, 2.251, 0.222], [9.1, 10.276, 6.721], [6.459, 0.254, 6.577], [2.96, 3.678, 9.54], [2.107, 1.404, 10.436], [5.637, 4.747, 9.555], [4.172, 10.162, 0.963], [8.701, 2.472, 2.184], [2.497, 5.736, 4.981], [3.534, 8.079, 6.122], [1.508, 4.794, 2.821], [5.682, 7.789, 0.252], [0.491, 10.482, 8.005], [5.155, 1.772, 9.19], [8.849, 7.892, 6.425], [7.715, 6.43, 10.293], [7.988, 5.141, 6.668], [7.245, 5.656, 3.513], [7.535, 8.177, 3.429], [4.152, 5.882, 0.983], [6.428, 8.58, 8.317], [4.569, 5.196, 3.526], [9.937, 6.547, 4.467], [1.728, 7.84, 3.824], [3.9, 9.665, 8.775], [7.541, 2.753, 9.86], [7.486, 9.446, 1.172], [9.461, 8.099, 9.133], [1.059, 2.704, 5.617], [9.459, 5.408, 1.567], [6.241, 8.37, 5.667], [5.557, 5.605, 5.701], [0.877, 4.438, 0.191], [9.946, 8.026, 1.316], [4.107, 10.56, 5.891], [1.666, 9.953, 2.354], [0.117, 5.26, 6.539], [1.199, 2.039, 2.651], [9.412, 1.386, 4.764]]}}, "structure_relaxed_by_dft": {"cubic_cell_side_angstrom": 10.503, "positions_angstrom": {"Al": [[0.139, 8.062, 4.867], [0.848, 8.817, 1.189], [6.616, 4.232, 5.854], [8.829, 5.52, 3.133], [10.026, 8.864, 7.583], [5.962, 4.336, 3.07], [9.086, 6.219, 6.065], [8.334, 2.463, 3.943], [8.716, 8.815, 2.275], [0.137, 4.527, 8.063], [5.797, 5.942, 0.312], [1.199, 2.812, 9.862], [3.906, 4.797, 5.287]], "Hf": [[2.972, 1.067, 1.807], [10.236, 6.287, 10.457], [5.517, 1.269, 4.802], [5.553, 2.754, 0.326], [0.09, 0.493, 3.358], [2.607, 1.468, 5.39], [7.85, 9.633, 5.3], [4.966, 9.042, 7.065], [10.441, 3.475, 1.86], [0.702, 4.49, 4.705], [3.659, 8.251, 10.493], [2.731, 6.384, 2.753], [2.768, 5.465, 10.052], [2.977, 9.256, 4.294], [7.053, 1.447, 8.098], [2.423, 6.692, 7.143], [4.15, 3.149, 7.871], [7.522, 8.397, 9.763], [2.336, 0.176, 8.887], [7.379, 4.503, 8.7], [10.233, 1.382, 6.77], [5.845, 9.726, 2.162], [8.472, 1.046, 0.554], [5.773, 7.095, 4.144]], "N": [[1.766, 7.025, 0.88], [3.852, 0.71, 3.648], [3.492, 7.018, 8.846], [6.166, 3.261, 7.311], [9.46, 3.923, 3.795], [1.245, 10.48, 5.043], [6.625, 3.096, 4.312], [6.798, 0.158, 3.784], [4.301, 8.111, 3.099]], "O": [[3.313, 4.842, 7.067], [6.524, 1.271, 1.255], [1.144, 5.874, 8.714], [0.845, 7.981, 6.59], [6.261, 4.469, 1.363], [9.508, 9.157, 3.901], [4.045, 3.003, 5.434], [7.958, 0.07, 9.348], [4.043, 2.718, 1.57], [9.32, 4.941, 9.091], [8.659, 2.399, 7.36], [9.949, 10.157, 1.52], [2.837, 1.601, 7.432], [0.594, 2.859, 8.201], [1.792, 9.285, 10.25], [10.138, 2.263, 0.207], [8.992, 10.218, 6.888], [6.404, 0.312, 6.497], [2.916, 3.557, 9.451], [2.091, 1.395, 10.41], [5.383, 4.602, 9.521], [4.201, 10.135, 0.979], [9.005, 1.857, 2.42], [2.405, 5.692, 4.96], [3.607, 7.938, 5.996], [1.404, 4.765, 2.804], [5.734, 7.899, 0.409], [0.583, 10.371, 8.005], [5.133, 1.719, 9.112], [8.975, 7.939, 6.191], [7.34, 6.27, 9.898], [7.849, 5.212, 6.696], [7.138, 5.647, 3.534], [7.205, 8.153, 3.079], [4.086, 6.107, 0.969], [6.516, 8.533, 8.182], [4.423, 5.187, 3.47], [9.789, 6.438, 4.369], [1.557, 7.772, 3.819], [3.982, 9.585, 8.764], [7.52, 2.76, 9.814], [7.613, 9.54, 1.07], [9.501, 7.953, 9.092], [0.993, 2.732, 5.565], [9.312, 5.217, 1.467], [6.288, 8.346, 5.583], [5.471, 5.576, 5.629], [0.963, 4.4, 0.238], [9.761, 7.739, 1.349], [4.011, 10.443, 5.902], [1.745, 9.86, 2.434], [0.009, 5.251, 6.493], [1.263, 2.027, 2.69], [9.221, 1.222, 4.88]]}}, "run_times": ["melt and quench on the learned potential PET-MAD-S 1.6 (with VASP's single points, to correct its pressure), 6 runs (100 to 103 atoms): 4,735 to 9,367 s each on 4 vCPUs (AMD EPYC).", "r²SCAN+rVV10 relaxation in VASP, 6 runs (100 to 103 atoms): 244 to 1,607 s each on 16 vCPUs (AMD EPYC, Intel Xeon).", "r²SCAN response to a field in VASP, 4 runs (100 atoms): 618 to 1,682 s each on 16 vCPUs (AMD EPYC, Intel Xeon).", "r²SCAN+rVV10 force constants in VASP, 4 runs (100 atoms): 414 to 714 s each on 16 vCPUs (AMD EPYC, Intel Xeon).", "r²SCAN+rVV10 elastic constants in VASP, 6 runs (100 to 103 atoms): 809 to 2,426 s each on 16 vCPUs (AMD EPYC, Intel Xeon).", "HSE06 levels in VASP, 4 runs (100 atoms): 218 to 279 s each on 16 vCPUs (AMD EPYC, Intel Xeon).", "r²SCAN optical spectrum in VASP, 4 runs (100 atoms): 541 to 818 s each on 16 vCPUs (AMD EPYC, Intel Xeon)."]}